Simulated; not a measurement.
{"film": "amorphous InGaZnO₄ of low density (4.75 g/cm³)", "defect": "one added H", "method": "Plane-wave PAW DFT in VASP 6.6.1, with the potentials In_d, Ga_d_GW, Zn, O and H, at 450 eV, in a periodic amorphous cell of about 72 metal atoms, made self-consistent at the one k-point (¼, ¼, ¼). Each run begins with a rough one in PBEsol, which in a charged cell gives a BRMIX warning, as it starts from neutral atoms. Every run is a single point at a structure that r²SCAN relaxed in our DFT code, in a cell that a learned potential had quenched. A defect's structure is a minimum from a search about one site. It needn't be the lowest there, nor its charge the stable one. The cell has one defect for about 100 O, and a uniform background cancels any charge. Its O are matched to the perfect film's by the least movement, which also names any vacant site, and a distance from the defect is from the nearest of that site and its H. r²SCAN and LAK are meta-GGAs, and HSE06 is a screened hybrid. A hyperfine coupling, as ESR or ENDOR sees it, is between the cell's one unpaired electron and a nucleus, with the atoms at rest, scalar relativity and no spin–orbit coupling. It has an isotropic (Fermi contact) part and a dipolar one, and its principal values include both. The core's polarisation is included for O, and left out for the metals. The nuclear g-factors are 5.586 for ¹H, −0.758 for ¹⁷O, 1.231 for ¹¹⁵In, 1.344 for ⁶⁹Ga and 0.350 for ⁶⁷Zn, from PySCF's table. An atom's spin is that within its own sphere, so the atoms' spins add up to less than one, and H's small sphere holds only about 37% of a neutral H atom's. The spread is the share of the atoms over which the spin lies, by the participation ratio of their spins' sizes. The pattern's standard deviation is that in field of all the ESR lines together, resolved splittings included, from the couplings of all the cell's In, Ga and H, taken as those isotopes, over all directions, at a g of 2 and in a much greater field. It isn't one line's width, and where one nucleus gives most of it, ESR may see separate lines. In, Ga and Zn count as bonded to O within 2.65, 2.35 and 2.5 Å, and to H within 2.45, 2.2 and 2.25, and H to O within 1.3.", "film's_making": "The film is modelled by 8 cubic, periodic and stoichiometric cells of 168 atoms, with no surface and no hydrogen of their own. A learned potential cooled each from a melt, at 10 K/ps from 1,900 to 700 K, in a swollen box that it then released, which left it less dense, with wider voids. r²SCAN relaxed the cells to zero pressure, though a cube keeps a shear stress of about 1 GPa, and aged them: it put a vacancy (neutral, and +2) or a proton at each O, or a hydride beside each metal atom, relaxed, undid that and relaxed again, and kept any form that was over 0.04 eV lower with no O–O or metal–metal bond. A wider search can still find lower ones. A sputtered or ALD film isn't made so, and its structure may differ.", "known_errors": "Such a form is almost never the stable one, and many sites have none. Of about 2,100, 99% lay over the mean of the two neighbouring charges in HSE06, and a neutral H atom by 1.7 to 3.2 eV. In eight small radicals in r²SCAN, each element's largest principal values were on average within 3% of those of PySCF with all electrons. In another, whose spin lies in a p orbital of O, r²SCAN's isotropic part there was 50% too large, and HSE06's 4%. At a Zn with spin in its d shell, the core's term that is left out can exceed the isotropic coupling. In six defects' cells in r²SCAN, four k-points moved the largest isotropic coupling by at most 3%, though in three the gap closed, so a larger cell, which wasn't tried, might not hold the electron so. LAK's and HSE06's values are at r²SCAN's structure, and would differ at their own. No second code has repeated a film.", "lab_check": "Against the largest principal values at ten nuclei, of interstitial Zn in ZnSe, H in CaF₂, muonium in MgO and the radicals ZnH, GaO and InO, HSE06's median miss was 5%, with eight within 30%, which passes our bars of 15% and three quarters. r²SCAN's was 5%, and LAK's 6%. But the only Ga and In among them, in GaO and InO, were 46 and 68% too small in HSE06, 30 and 44% in r²SCAN, and 10 and 12% in LAK. We found no measured coupling of a vacancy, or in a film.", "series": "Hyperfine couplings: added H atoms in amorphous InGaZnO₄ of low density (4.75 g/cm³)", "cell": {"name": "cell 7, site 149, from a later search", "atoms_with_no_defect": "In24 Ga24 Zn24 O96", "side_Å": 13.74, "film's_density_g/cm³": 4.75}, "charge": "0", "hydrogen_is": "a hydroxyl", "atoms_within_4_Å_of_the_defect_or_described_below,_by_their_numbers_in_this_cell,_xyz_in_Å": "H 168: 0.00 0.00 0.00; O 153: 0.09 -0.74 -0.62; O 111: 1.13 -0.77 1.92; Ga 29: 1.28 -1.99 0.53; Zn 70: 1.43 -0.04 -2.14; O 88: -0.60 2.58 0.45; O 149: -2.65 0.56 -0.33; In 15: -1.98 -0.87 -1.67; O 113: 1.90 1.59 -1.34; Ga 28: -2.15 2.29 -0.51; Zn 53: 0.90 3.05 -0.57; Zn 57: -2.99 0.00 1.44; O 83: 0.07 -3.13 1.59; In 21: 1.70 0.97 2.96; O 133: 3.21 -1.64 0.19; O 128: -2.33 -2.69 -0.76; O 109: 0.55 -1.09 -3.44; O 150: 1.51 -3.20 -0.88; In 6: -0.21 -1.66 3.28; O 161: -2.30 -1.57 2.46; Zn 69: -1.88 -3.01 1.11; O 156: -1.96 0.38 -3.27; O 121: -2.55 1.50 2.59; In 1: 1.77 -0.10 6.29; In 20: -1.04 5.32 4.23; O 75: -0.08 0.31 4.08; O 125: 3.77 0.54 2.29", "about_this_form": ["In r²SCAN this form's highest filled level lies over the conduction edge or within 0.3 eV of it, so in a larger cell the band may take its electrons."], "electrons": "one more than O²⁻, OH⁻, H⁻ and H₂ need", "spin's_spread": {"r²SCAN": 0.025, "LAK": 0.026, "HSE06": 0.019}, "atom_with_the_most_spin_in_its_sphere": {"r²SCAN": "In 21", "LAK": "In 21", "HSE06": "In 21"}, "nuclei,_which_are_any_H_and_the_atoms_with_the_most_spin_or_contact_density": [{"nucleus": "¹H of atom 168", "neighbours_(and_how_many_O_each_metal_has)": "nearest O at 0.973 and 2.36 Å; its O has Ga at 2.07 Å (5 O), Zn at 2.15 Å (4 O), In at 2.32 Å (5 O)", "spin_in_s,_p_and_d": {"r²SCAN": "0.000 0.000 0.000", "LAK": "0.000 0.000 0.000", "HSE06": "0.000 0.000 0.000"}, "isotropic_coupling_MHz": {"r²SCAN": 0.1, "LAK": 0.2, "HSE06": 0.0}, "principal_values_MHz": {"r²SCAN": [-0.8, -1.1, 2.3], "LAK": [-0.7, -1.0, 2.3], "HSE06": [-1.0, -1.3, 2.5]}}, {"nucleus": "¹¹⁵In of atom 21", "neighbours": "O at 2.10, 2.20, 2.21 and 2.22 Å; nearest metal Ga at 3.07 Å", "from_the_defect_Å": 3.54, "in_the_perfect_film": "O at 2.03, 2.12, 2.13, 2.14 and 2.20 Å; nearest metal Ga at 3.02 Å", "moved_from_there_Å": 0.31, "spin_in_s,_p_and_d": {"r²SCAN": "0.187 0.089 -0.003", "LAK": "0.196 0.091 -0.007", "HSE06": "0.228 0.090 0.001"}, "isotropic_coupling_MHz": {"r²SCAN": 5851, "LAK": 5881, "HSE06": 6527}, "principal_values_MHz": {"r²SCAN": [5765, 5768, 6018], "LAK": [5790, 5795, 6058], "HSE06": [6433, 6437, 6712]}}, {"nucleus": "¹⁷O of atom 75", "neighbours_(and_how_many_O_each_metal_has)": "Ga at 1.85 Å (4 O), In at 2.13 Å (6 O), In at 2.21 Å (4 O)", "from_the_defect_Å": 4.09, "in_the_perfect_film": "Ga at 1.85 Å (4 O), In at 2.14 Å (5 O), In at 2.16 Å (6 O)", "moved_from_there_Å": 0.29, "spin_in_s,_p_and_d": {"r²SCAN": "0.006 0.032 0.000", "LAK": "0.006 0.034 0.000", "HSE06": "0.007 0.034 0.000"}, "isotropic_coupling_MHz": {"r²SCAN": -54.2, "LAK": -52.9, "HSE06": -61.0}, "principal_values_MHz": {"r²SCAN": [-47.7, -47.8, -67.1], "LAK": [-46.5, -46.8, -65.4], "HSE06": [-53.6, -53.8, -75.6]}}, {"nucleus": "¹⁷O of atom 125", "neighbours_(and_how_many_O_each_metal_has)": "Ga at 1.82 Å (4 O), Ga at 1.88 Å (4 O), In at 2.22 Å (4 O)", "from_the_defect_Å": 4.44, "in_the_perfect_film": "Ga at 1.81 Å (4 O), Ga at 1.87 Å (4 O), In at 2.13 Å (5 O)", "moved_from_there_Å": 0.25, "spin_in_s,_p_and_d": {"r²SCAN": "0.008 0.028 0.000", "LAK": "0.008 0.032 0.000", "HSE06": "0.009 0.030 0.000"}, "isotropic_coupling_MHz": {"r²SCAN": -71.3, "LAK": -74.4, "HSE06": -77.7}, "principal_values_MHz": {"r²SCAN": [-65.6, -65.7, -82.6], "LAK": [-68.5, -68.9, -85.9], "HSE06": [-71.4, -71.5, -90.2]}}, {"nucleus": "¹¹⁵In of atom 6", "neighbours": "O at 2.11, 2.13, 2.20, 2.24, 2.25 and 2.38 Å; nearest metal Ga at 3.04 Å", "from_the_defect_Å": 3.68, "in_the_perfect_film": "O at 2.15, 2.16, 2.19, 2.20, 2.27 and 2.32 Å; nearest metal Zn at 3.04 Å", "moved_from_there_Å": 0.11, "spin_in_s,_p_and_d": {"r²SCAN": "0.008 0.000 0.001", "LAK": "0.007 0.000 0.001", "HSE06": "0.008 0.000 0.001"}, "isotropic_coupling_MHz": {"r²SCAN": 237, "LAK": 192, "HSE06": 236}, "principal_values_MHz": {"r²SCAN": [236, 237, 239], "LAK": [191, 192, 194], "HSE06": [234, 235, 238]}}, {"nucleus": "¹¹⁵In of atom 20", "neighbours": "O at 2.10, 2.12, 2.13, 2.16 and 2.18 Å; nearest metal In at 2.91 Å", "from_the_defect_Å": 6.88, "in_the_perfect_film": "O at 2.10, 2.11, 2.12, 2.14 and 2.15 Å; nearest metal In at 3.09 Å", "moved_from_there_Å": 0.21, "spin_in_s,_p_and_d": {"r²SCAN": "0.003 0.001 0.000", "LAK": "0.003 0.001 0.000", "HSE06": "0.003 0.001 0.000"}, "isotropic_coupling_MHz": {"r²SCAN": 105, "LAK": 88, "HSE06": 84}, "principal_values_MHz": {"r²SCAN": [104, 104, 106], "LAK": [87, 87, 89], "HSE06": [83, 84, 86]}}, {"nucleus": "¹¹⁵In of atom 1", "neighbours": "O at 2.07, 2.15, 2.22, 2.22, 2.24 and 2.25 Å; nearest metal Zn at 2.99 Å", "from_the_defect_Å": 6.53, "in_the_perfect_film": "O at 2.08, 2.11, 2.18, 2.22, 2.24 and 2.31 Å; nearest metal Zn at 2.96 Å", "moved_from_there_Å": 0.13, "spin_in_s,_p_and_d": {"r²SCAN": "0.004 0.000 0.000", "LAK": "0.003 0.000 0.000", "HSE06": "0.004 0.000 0.000"}, "isotropic_coupling_MHz": {"r²SCAN": 108, "LAK": 90, "HSE06": 98}, "principal_values_MHz": {"r²SCAN": [107, 108, 110], "LAK": [89, 89, 91], "HSE06": [97, 98, 100]}}], "ESR_pattern's_standard_deviation_mT": {"whole": {"r²SCAN": 601.5, "LAK": 604.3, "HSE06": 670.6}, "without_the_nucleus_that_adds_most": {"r²SCAN": 36.0, "LAK": 29.0, "HSE06": 31.0}}, "run_times": ["r²SCAN single point with spin, and hyperfine couplings, in VASP (169 atoms): 2,967 s on 16 vCPUs (AMD EPYC).", "LAK single point with spin, and hyperfine couplings, in VASP (169 atoms): 2,650 s on 16 vCPUs (AMD EPYC).", "HSE06 single point with spin, and hyperfine couplings, in VASP (169 atoms): 4,628 s on 32 vCPUs (AMD EPYC)."]}